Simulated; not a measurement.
{"formula": "CdO", "space_group": "P6_3mc", "property": "infrared spectrum", "method": {"name": "r²SCAN, from the harmonic vibrations at Γ and the Born charges", "program": "dft", "known_error": "In our tests of r²SCAN on 200 measured infrared and Raman lines of 41 crystals, half of the frequencies were within 1.6% and nine in ten within 7%, soft ones worst, but no intensity was compared with a measurement."}, "notes": ["By symmetry, the optical modes are 4E2, seen in Raman spectra alone; 3A1 + 3E1, seen in both Raman and infrared spectra; and 4B1, seen in neither.", "Only a few kinds of bond are examined in naming a mode's motion, so it may also stretch others.", "The lines are at their harmonic, transverse frequencies. Stability away from Γ wasn't calculated. Intensities are areas, averaged over directions and for a mole of the formula as it's written. A relative one has the largest as 100, and is null where symmetry forbids the line. Brackets give the direction of the field that is absorbed. Only the main shares of the kinetic energy are given.", "The remaining notes are on the crystal's structure and ground state.", "The gap of an oxide of Zn, Cd, In or tetravalent Sn in r²SCAN is often half the real one."], "caution": "Some of these results are doubtful; see the notes after them.", "structure": {"cell": {"a": 3.608, "c": 11.568}, "sites": [["Cd", "2a", 0, 0, 0], ["Cd", "2b", "1/3", "2/3", 0.2503], ["O", "2a", 0, 0, 0.1909], ["O", "2b", "1/3", "2/3", 0.4404]], "relaxed_in": "r²SCAN", "starting_structure": "a calculated one from the Alexandria database"}, "values": {"infrared_active_lines": 6, "strongest_line_cm-1": null}, "ground_state": {"method": "r²SCAN", "program": "dft", "energy_above_hull_meV_per_atom": 87, "magnetic_order": "none"}, "notes_on_the_results": {"notes": ["In r²SCAN the least direct gap is only 0.10 eV, under our limit of 0.3 eV, below which the response to a field may not be converged. So the spectrum's numbers are only as calculated, and none but the number of lines counts as a value.", "The Born charges, as means over directions and each element's atoms, are 2.39 for Cd and −2.39 for O.", "The remaining notes are on the crystal's structure and ground state.", "The crystal lies 87 meV per atom above another structure of this formula, a measured one (COD 9006671) in space group Fm-3m."]}, "run_times": {"this_property": ["r²SCAN DFPT Γ-point phonons, permittivity and Born charges with their ground state (8 atoms, 400 k-points, 2,904-point k-mesh for the density and further k-points of its own for the field's response): 67 s on 16 vCPUs (AMD EPYC)."]}}